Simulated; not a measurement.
{"formula": "Nb2C", "space_group": "P-3m1", "property": "a calculation that gave no result", "of": {"calculation": "a search for hops corrected by DFT", "settings": {"ion": "Nb", "by": "interstitial", "directions": 1}}, "method": {"name": "a search for hops corrected by DFT, for the crystal as relaxed in r²SCAN", "program": "UPET 0.3.1, and the DFT code"}, "notes": ["The remaining notes are on the crystal's structure and ground state.", "A real form can lie above another if it is made at high pressure or temperature. DFT can also misrank two forms, as r²SCAN puts rutile above anatase, and hcp Co above bcc."], "caution": "The crystal's structure or ground state is in some doubt; see the notes after the results.", "structure": {"cell": {"a": 3.133, "c": 4.983}, "sites": [["Nb", "2d", "1/3", "2/3", 0.2504], ["C", "1a", 0, 0, 0]], "relaxed_in": "r²SCAN", "starting_structure": "a calculated one from the Materials Project"}, "ground_state": {"method": "r²SCAN", "program": "dft", "energy_above_hull_meV_per_atom": 11, "magnetic_order": "none"}, "notes_on_the_results": {"notes": ["No barrier is given for interstitial Nb, since DFT didn't settle the saddle in 10 steps from the learned potential's structure. The search ran in the learned potential PET-MAD, in a supercell of 54 atoms that repeats every 9.4 Å, with the crystal's lattice held. The interstitial is neutral, since the crystal is a metal. As the potential relaxes it in this supercell, without DFT, the interstitial can rest in several forms. The lowest turned up only along one of the paths, and is at (0.00, 0.00, 0.26), with 8 C at 3.46 to 3.68 Å, 3 Nb at 2.33 Å and 6 more Nb at 3.07 to 3.10 Å (1 atom of C has moved 2.4 Å). Form A, which is 1.01 eV higher, is at (0.00, 0.00, 0.50), with 2 C at 2.46 Å and 6 Nb at 2.46 Å. Energies are counted from the interstitial's lowest form, and the potential's values, in the same supercell, are in brackets. Those values, all of the potential's other figures below and the lengths of the hops come from structures that the potential relaxed and DFT didn't. The hop calculated in r²SCAN is one in which 2 atoms move together, by 2.19 and 2.18 Å, with its saddle at 6.94 eV (2.37). DFT's steps broke off before they had settled the saddle at 6.94 eV, so that energy is only the last step's, and is no result. The potential's own energies, on structures that it relaxed and DFT didn't, give 2.37 eV in this supercell. Taken as they stand, DFT's give a path in the ab plane at 6.94 eV. That figure comes from a run that broke down, so it is no result. The potential's own figures are also in doubt, since the interstitial's forms shift against each other by 0.27 eV between supercells of 54 and 324 atoms. Within one search, any second potential only recalculates the energies, with no atom moved, and its figures aren't given here.", "The remaining notes are on the crystal's structure and ground state.", "The crystal lies 11 meV per atom above another structure of this formula, one from the Materials Project in space group Pnma."]}, "run_times": {"this_calculation": ["The learned potential PET-MAD, relaxations and nudged elastic bands for an interstitial's hops, then single points of the smaller cell in PET-OMat (55 atoms, at least 7 paths, minima and saddles relaxed again with 325 atoms): 2.2 h on 16 vCPUs (AMD EPYC).", "The learned potential PET-MAD, finite-difference Hessian to precondition DFT's steps, 2 runs (55 atoms): 38 to 39 s each on 4 vCPUs (AMD EPYC).", "r²SCAN single point, 13 runs (55 atoms, 5×5×5 k-mesh): 36 s to 3.0 min each on 16 vCPUs, summing to 28 min.", "Together these used 43 vCPU-hours."]}}